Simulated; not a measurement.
{"formula": "Rb2Na2BaF7", "space_group": "C2/m", "property": "magnetic ground state among collinear orders", "method": {"name": "r²SCAN", "program": "dft", "known_error": "On insulators without a U in our tests, it told rightly whether a magnet has a net moment or is an antiferromagnet in 124 of 135, missed measured ordered moments by 0.4 μB on average, and gave an order to 9 of 22 that really have none. Its competing phases and elements may have used any of our builds. Put on one zero, their energies agreed within 0.13 meV per atom in nine of ten, but about one magnetic run in fifty ended in another state."}, "notes": ["The moments are spins alone, and a site's is that within a sphere whose radius is about 0.4 of its atom's shortest bond.", "A label such as F1 counts that element's sites, in the structure's order.", "Where the moments lie on non-metals, the gap in r²SCAN can be far narrower than a hybrid functional's."], "caution": "Some of these results are doubtful; see the notes after them.", "values": {"magnetic_order": "ferromagnetic", "kind_of_order_is_decided_in_this_method": false, "net_moment_μB_per_formula_unit": 1.0, "magnetisation_T": 0.057, "site_moments_μB": {"F1": 0.5, "F4": 0.23}, "list_of_orders_from_another_structure_or_filling": [{"order": "parallel spins (0.3 μB on F)", "energy_meV_per_magnetic_atom": 0}, {"order": "spins opposed in none of the F–F pairs at 4.24 Å and all at 11.68 Å (0.3 μB on F)", "energy_meV_per_magnetic_atom": 5.1}, {"order": "spins opposed in 1/4 of the F–F pairs at 4.24 Å and 1/4 at 11.68 Å (0.3 μB on F)", "energy_meV_per_magnetic_atom": 10.5}, {"order": "spins opposed in all of the F–F pairs at 4.24 Å and half at 11.68 Å (0.3 μB on F)", "energy_meV_per_magnetic_atom": 15.8}]}, "structure": {"cell": {"a": 23.005, "b": 4.391, "c": 4.084, "beta": 96.36}, "sites": [["Rb", "4i", 0.1855, 0, 0.2031], ["Na", "4i", 0.398, 0, 0.3607], ["Ba", "2a", 0, 0, 0], ["F", "2d", 0, 0.5, 0.5], ["F", "4i", 0.0843, 0, 0.6105], ["F", "4i", 0.3038, 0, 0.28], ["F", "4i", 0.4329, 0, 0.8762]], "relaxed_in": "r²SCAN", "starting_structure": "a calculated one from the Alexandria database"}, "ground_state": {"method": "r²SCAN", "program": "dft", "energy_above_hull_meV_per_atom": 51}, "notes_on_the_results": {"notes": ["By their coarse meshes of k-points, the list's energies can be several meV off.", "The runs in the list of orders had another structure, spin state or filling of the orbitals than the ground state, so their energies don't measure the coupling of its spins.", "The crystal's relaxation began in space group I4/mmm with 12 atoms in the primitive cell, and didn't keep that symmetry.", "The magnetic order is undecided, since the lowest states are too close to rank with confidence. One of them has opposed spins and no net moment, and the values are for another.", "This is the lowest state found from six collinear starts. The list's distances and energies, per magnetic atom, are from rougher runs with fewer k-points, on the structure to which parallel spins first relaxed. With the two compared states relaxed and with the full k-points, the best other state of short period (spins opposed in half of the pairs at 4.24 Å and half at 11.68 Å) lies 0.4 meV per magnetic atom higher. An order that turns over less often, as with two layers up and two down, or unevenly, as with one spin in four, lies closer to parallel spins, at +0.3 meV per magnetic atom with the full k-points, but isn't counted as the best other state. The list leaves out further states, from +18.1 up. The atoms that count as magnetic here are 1/7 of the F.", "Parallel spins gain 125 meV per magnetic atom by a distortion that changes the crystal's symmetry, to which an opposed order led, and the comparison allows for that."]}}